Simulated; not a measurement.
{"material": "amorphous P₀.₉Y₀.₁O₂.₄ on GaN", "family": "amorphous insulators on GaN and silicon carbide", "design": {"channel": "GaN", "host": "P", "guest": "Y", "share": 0.1, "nitrogen": 0}, "what": "one periodic stack of amorphous P₀.₉Y₀.₁O₂.₄ and GaN(0001), with two interfaces", "formula": "Ga120Y3H18N120O86P29", "method": "Quenched from the melt with the learned potential PET-MAD, and partly relaxed in r²SCAN with the channel's inner planes held. The barriers use this stack's line-up, HSE06 edges for the channel, and dielectric-dependent PBE0 edges for the vibrating glass. The channel is two mirrored halves, whose backs are capped with hydrogen and face each other across a gap.", "check_against_measurements": {"summary": "Barriers for holes were compared with 18 photoemission values from three groups, mostly of simple oxides on GaN. A change of insulator within one group's values was 0.63 eV off, against 1.03 eV for predicting no change, but among the metal oxides alone it was hardly better than predicting no change. Barriers for electrons failed the same check (1.6 eV off, no better than no change), and oxynitrides, the interface's own dipole and the other properties are unchecked.", "properties": {"barrier for holes": {"bar": "missed, with an error in a change of 0.63 eV, where 0.5 was allowed and predicting no change gives 1.03", "least_change_taken_as_resolved": "0.65 eV"}}, "failed": {"barrier for electrons": "an error in a change of 1.63 eV, against a bar of 0.50 and 1.60 for predicting no change"}}, "known_limit": "Against 12 measured cases on GaN and SiC, ten of this method's conduction edges were within about 0.8 eV, as often high as low. MgO's was about 3 eV too low, and that of an oxide of Al and Ti 1.5 eV too high. So a change in the barrier for electrons between insulators was no better than predicting none.", "caveats": ["By our own rule, a cell is partly crystallised if its cations' strongest Bragg peak is over half a perfect crystal's. Glassy ones have 0.15 to 0.4 of it, and some lie between.", "The hybrid's gaps of these glasses can miss those of real films by about 2 eV either way. Silica's is 9.9 eV against a measured 8.9 (Afanas'ev and Stesmans, 2000), and MgO's barriers on GaN are 2.3 eV for holes and 0.1 for electrons, against a measured 1.2 and 2.8 (Supardan and colleagues, 2019)."], "quench_ps": 13.8, "partly_crystallised": false, "strongest_bragg_peak_of_the_cations": 0.228, "barriers_ev": {"electrons": 3.874, "holes": 2.012}, "r2scan_gap_at_one_k_point_ev": 1.851, "largest_force_left_ev_angstrom": 0.279, "structure_from_learned_potential": {"lattice_angstrom": [[9.567, 5.524, 0.0], [-9.567, 5.524, 0.0], [0.0, 0.0, 48.58]], "sites_fractional": [["Ga", 0.9979, 0.4974, 0.5753], ["Ga", 0.1696, 0.8322, 0.578], ["Ga", 0.0096, 0.0108, 0.5785], ["Ga", 0.1635, 0.3314, 0.5741], ["Ga", 0.3287, 0.6625, 0.5757], ["Ga", 0.3435, 0.1754, 0.5815], ["Ga", 0.5021, 0.5046, 0.5753], ["Ga", 0.6677, 0.8451, 0.5796], ["Ga", 0.5062, 0.9964, 0.5814], ["Ga", 0.6691, 0.3393, 0.5764], ["Ga", 0.8325, 0.6699, 0.5764], ["Ga", 0.8192, 0.1554, 0.5794], ["N", 0.1629, 0.6646, 0.5634], ["N", 0.336, 0.0009, 0.5667], ["N", 0.1733, 0.1683, 0.5635], ["N", 0.3311, 0.4981, 0.5642], ["N", 0.4934, 0.8265, 0.564], ["N", 0.5018, 0.338, 0.5643], ["N", 0.6684, 0.6754, 0.5638], ["N", 0.8428, 0.0015, 0.5647], ["N", 0.6635, 0.1716, 0.5643], ["N", 0.8354, 0.5053, 0.5639], ["N", 0.0043, 0.8381, 0.5668], ["N", 0.9932, 0.3273, 0.5637], ["Ga", 0.1664, 0.6669, 0.5236], ["Ga", 0.3351, 0.001, 0.5259], ["Ga", 0.1677, 0.1657, 0.524], ["Ga", 0.3333, 0.5002, 0.5236], ["Ga", 0.5001, 0.8336, 0.5245], ["Ga", 0.4992, 0.3325, 0.5243], ["Ga", 0.6671, 0.6691, 0.5241], ["Ga", 0.8347, 0.0002, 0.5248], ["Ga", 0.6659, 0.1664, 0.5246], ["Ga", 0.833, 0.5002, 0.5237], ["Ga", 0.0012, 0.8349, 0.5249], ["Ga", 0.9978, 0.3313, 0.5239], ["N", 0.0, 0.5, 0.5109], ["N", 0.1667, 0.8333, 0.5109], ["N", 0.0, 0.0, 0.5109], ["N", 0.1667, 0.3333, 0.5109], ["N", 0.3333, 0.6667, 0.5109], ["N", 0.3333, 0.1667, 0.5109], ["N", 0.5, 0.5, 0.5109], ["N", 0.6667, 0.8333, 0.5109], ["N", 0.5, 0.0, 0.5109], ["N", 0.6667, 0.3333, 0.5109], ["N", 0.8333, 0.6667, 0.5109], ["N", 0.8333, 0.1667, 0.5109], ["Ga", 0.0, 0.5, 0.4706], ["Ga", 0.1667, 0.8333, 0.4706], ["Ga", 0.0, 0.0, 0.4706], ["Ga", 0.1667, 0.3333, 0.4706], ["Ga", 0.3333, 0.6667, 0.4706], ["Ga", 0.3333, 0.1667, 0.4706], ["Ga", 0.5, 0.5, 0.4706], ["Ga", 0.6667, 0.8333, 0.4706], ["Ga", 0.5, 0.0, 0.4706], ["Ga", 0.6667, 0.3333, 0.4706], ["Ga", 0.8333, 0.6667, 0.4706], ["Ga", 0.8333, 0.1667, 0.4706], ["N", 0.1667, 0.6667, 0.4575], ["N", 0.3333, 1.0, 0.4575], ["N", 0.1667, 0.1667, 0.4575], ["N", 0.3333, 0.5, 0.4575], ["N", 0.5, 0.8333, 0.4575], ["N", 0.5, 0.3333, 0.4575], ["N", 0.6667, 0.6667, 0.4575], ["N", 0.8333, 1.0, 0.4575], ["N", 0.6667, 0.1667, 0.4575], ["N", 0.8333, 0.5, 0.4575], ["N", 0.0, 0.8333, 0.4575], ["N", 1.0, 0.3333, 0.4575], ["Ga", 0.1667, 0.6667, 0.4172], ["Ga", 0.3333, 1.0, 0.4172], ["Ga", 0.1667, 0.1667, 0.4172], ["Ga", 0.3333, 0.5, 0.4172], ["Ga", 0.5, 0.8333, 0.4172], ["Ga", 0.5, 0.3333, 0.4172], ["Ga", 0.6667, 0.6667, 0.4172], ["Ga", 0.8333, 1.0, 0.4172], ["Ga", 0.6667, 0.1667, 0.4172], ["Ga", 0.8333, 0.5, 0.4172], ["Ga", 0.0, 0.8333, 0.4172], ["Ga", 1.0, 0.3333, 0.4172], ["N", 0.0, 0.5, 0.404], ["N", 0.1667, 0.8333, 0.404], ["N", 0.0, 0.0, 0.404], ["N", 0.1667, 0.3333, 0.404], ["N", 0.3333, 0.6667, 0.404], ["N", 0.3333, 0.1667, 0.404], ["N", 0.5, 0.5, 0.404], ["N", 0.6667, 0.8333, 0.404], ["N", 0.5, 0.0, 0.404], ["N", 0.6667, 0.3333, 0.404], ["N", 0.8333, 0.6667, 0.404], ["N", 0.8333, 0.1667, 0.404], ["Ga", 0.0, 0.5, 0.3637], ["Ga", 0.1667, 0.8333, 0.3637], ["Ga", 0.0, 0.0, 0.3637], ["Ga", 0.1667, 0.3333, 0.3637], ["Ga", 0.3333, 0.6667, 0.3637], ["Ga", 0.3333, 0.1667, 0.3637], ["Ga", 0.5, 0.5, 0.3637], ["Ga", 0.6667, 0.8333, 0.3637], ["Ga", 0.5, 0.0, 0.3637], ["Ga", 0.6667, 0.3333, 0.3637], ["Ga", 0.8333, 0.6667, 0.3637], ["Ga", 0.8333, 0.1667, 0.3637], ["N", 0.1667, 0.6667, 0.3505], ["N", 0.3333, 1.0, 0.3505], ["N", 0.1667, 0.1667, 0.3505], ["N", 0.3333, 0.5, 0.3505], ["N", 0.5, 0.8333, 0.3505], ["N", 0.5, 0.3333, 0.3505], ["N", 0.6667, 0.6667, 0.3505], ["N", 0.8333, 1.0, 0.3505], ["N", 0.6667, 0.1667, 0.3505], ["N", 0.8333, 0.5, 0.3505], ["N", 0.0, 0.8333, 0.3505], ["N", 1.0, 0.3333, 0.3505], ["H", 0.3333, 1.0, 0.3295], ["H", 0.1667, 0.1667, 0.3295], ["H", 0.3333, 0.5, 0.3295], ["H", 0.5, 0.8333, 0.3295], ["H", 0.6667, 0.6667, 0.3295], ["H", 0.6667, 0.1667, 0.3295], ["H", 0.8333, 0.5, 0.3295], ["H", 0.0, 0.8333, 0.3295], ["H", 1.0, 0.3333, 0.3295], ["Ga", 0.9994, 0.4947, 0.0018], ["Ga", 0.1643, 0.8264, 0.0006], ["Ga", 0.0007, 0.0006, 0.0019], ["Ga", 0.1692, 0.3289, 0.9997], ["Ga", 0.3291, 0.6651, 0.0009], ["Ga", 0.3309, 0.1623, 0.001], ["Ga", 0.5018, 0.5033, 0.9978], ["Ga", 0.663, 0.8281, 1.0], ["Ga", 0.5015, 0.9992, 0.0012], ["Ga", 0.67, 0.3382, 0.9993], ["Ga", 0.8374, 0.6717, 0.9993], ["Ga", 0.8283, 0.1632, 0.9982], ["N", 0.1631, 0.6613, 0.0149], ["N", 0.3322, 0.9951, 0.0129], ["N", 0.1682, 0.1658, 0.0152], ["N", 0.3338, 0.4993, 0.0121], ["N", 0.4976, 0.8303, 0.0136], ["N", 0.4989, 0.334, 0.0114], ["N", 0.668, 0.6646, 0.0131], ["N", 0.8291, 0.9969, 0.0123], ["N", 0.6669, 0.1706, 0.0131], ["N", 0.8354, 0.5045, 0.013], ["N", 0.0032, 0.8351, 0.0137], ["N", 0.9993, 0.3239, 0.0129], ["Ga", 0.1663, 0.6659, 0.0542], ["Ga", 0.333, 0.9991, 0.0534], ["Ga", 0.1671, 0.167, 0.0542], ["Ga", 0.3337, 0.4997, 0.0528], ["Ga", 0.4997, 0.8327, 0.0536], ["Ga", 0.5, 0.3341, 0.0526], ["Ga", 0.6669, 0.6662, 0.0531], ["Ga", 0.8324, 0.9999, 0.053], ["Ga", 0.6674, 0.1679, 0.0532], ["Ga", 0.8336, 0.5012, 0.0533], ["Ga", 0.0005, 0.8333, 0.0536], ["Ga", 0.0, 0.3311, 0.0532], ["N", 0.0, 0.5, 0.0666], ["N", 0.1667, 0.8333, 0.0666], ["N", 0.0, 0.0, 0.0666], ["N", 0.1667, 0.3333, 0.0666], ["N", 0.3333, 0.6667, 0.0666], ["N", 0.3333, 0.1667, 0.0666], ["N", 0.5, 0.5, 0.0666], ["N", 0.6667, 0.8333, 0.0666], ["N", 0.5, 0.0, 0.0666], ["N", 0.6667, 0.3333, 0.0666], ["N", 0.8333, 0.6667, 0.0666], ["N", 0.8333, 0.1667, 0.0666], ["Ga", 0.0, 0.5, 0.1069], ["Ga", 0.1667, 0.8333, 0.1069], ["Ga", 0.0, 0.0, 0.1069], ["Ga", 0.1667, 0.3333, 0.1069], ["Ga", 0.3333, 0.6667, 0.1069], ["Ga", 0.3333, 0.1667, 0.1069], ["Ga", 0.5, 0.5, 0.1069], ["Ga", 0.6667, 0.8333, 0.1069], ["Ga", 0.5, 0.0, 0.1069], ["Ga", 0.6667, 0.3333, 0.1069], ["Ga", 0.8333, 0.6667, 0.1069], ["Ga", 0.8333, 0.1667, 0.1069], ["N", 0.1667, 0.6667, 0.1201], ["N", 0.3333, 1.0, 0.1201], ["N", 0.1667, 0.1667, 0.1201], ["N", 0.3333, 0.5, 0.1201], ["N", 0.5, 0.8333, 0.1201], ["N", 0.5, 0.3333, 0.1201], ["N", 0.6667, 0.6667, 0.1201], ["N", 0.8333, 1.0, 0.1201], ["N", 0.6667, 0.1667, 0.1201], ["N", 0.8333, 0.5, 0.1201], ["N", 0.0, 0.8333, 0.1201], ["N", 1.0, 0.3333, 0.1201], ["Ga", 0.1667, 0.6667, 0.1604], ["Ga", 0.3333, 1.0, 0.1604], ["Ga", 0.1667, 0.1667, 0.1604], ["Ga", 0.3333, 0.5, 0.1604], ["Ga", 0.5, 0.8333, 0.1604], ["Ga", 0.5, 0.3333, 0.1604], ["Ga", 0.6667, 0.6667, 0.1604], ["Ga", 0.8333, 1.0, 0.1604], ["Ga", 0.6667, 0.1667, 0.1604], ["Ga", 0.8333, 0.5, 0.1604], ["Ga", 0.0, 0.8333, 0.1604], ["Ga", 1.0, 0.3333, 0.1604], ["N", 0.0, 0.5, 0.1736], ["N", 0.1667, 0.8333, 0.1736], ["N", 0.0, 0.0, 0.1736], ["N", 0.1667, 0.3333, 0.1736], ["N", 0.3333, 0.6667, 0.1736], ["N", 0.3333, 0.1667, 0.1736], ["N", 0.5, 0.5, 0.1736], ["N", 0.6667, 0.8333, 0.1736], ["N", 0.5, 0.0, 0.1736], ["N", 0.6667, 0.3333, 0.1736], ["N", 0.8333, 0.6667, 0.1736], ["N", 0.8333, 0.1667, 0.1736], ["Ga", 0.0, 0.5, 0.2138], ["Ga", 0.1667, 0.8333, 0.2138], ["Ga", 0.0, 0.0, 0.2138], ["Ga", 0.1667, 0.3333, 0.2138], ["Ga", 0.3333, 0.6667, 0.2138], ["Ga", 0.3333, 0.1667, 0.2138], ["Ga", 0.5, 0.5, 0.2138], ["Ga", 0.6667, 0.8333, 0.2138], ["Ga", 0.5, 0.0, 0.2138], ["Ga", 0.6667, 0.3333, 0.2138], ["Ga", 0.8333, 0.6667, 0.2138], ["Ga", 0.8333, 0.1667, 0.2138], ["N", 0.1667, 0.6667, 0.227], ["N", 0.3333, 1.0, 0.227], ["N", 0.1667, 0.1667, 0.227], ["N", 0.3333, 0.5, 0.227], ["N", 0.5, 0.8333, 0.227], ["N", 0.5, 0.3333, 0.227], ["N", 0.6667, 0.6667, 0.227], ["N", 0.8333, 1.0, 0.227], ["N", 0.6667, 0.1667, 0.227], ["N", 0.8333, 0.5, 0.227], ["N", 0.0, 0.8333, 0.227], ["N", 1.0, 0.3333, 0.227], ["H", 0.3333, 1.0, 0.248], ["H", 0.1667, 0.1667, 0.248], ["H", 0.3333, 0.5, 0.248], ["H", 0.5, 0.8333, 0.248], ["H", 0.6667, 0.6667, 0.248], ["H", 0.6667, 0.1667, 0.248], ["H", 0.8333, 0.5, 0.248], ["H", 0.0, 0.8333, 0.248], ["H", 1.0, 0.3333, 0.248], ["P", 0.0574, 0.8419, 0.6951], ["O", 0.5892, 0.9889, 0.7398], ["O", 0.877, 0.5426, 0.7323], ["O", 0.0019, 0.366, 0.6585], ["O", 0.2034, 0.3805, 0.7381], ["O", 0.4549, 0.5592, 0.7376], ["P", 0.5662, 0.2429, 0.6323], ["P", 0.2484, 0.9535, 0.8656], ["P", 0.3837, 0.7214, 0.6777], ["O", 0.0437, 0.5592, 0.852], ["O", 0.9111, 0.6584, 0.9185], ["O", 0.4759, 0.6748, 0.9215], ["O", 0.6671, 0.9984, 0.6003], ["O", 0.682, 0.7902, 0.6212], ["O", 0.437, 0.9122, 0.6221], ["O", 0.0275, 0.0497, 0.9652], ["Y", 0.1226, 0.3652, 0.6946], ["O", 0.2257, 0.6753, 0.8131], ["O", 0.531, 0.532, 0.6131], ["O", 0.6154, 0.4007, 0.9137], ["O", 0.5227, 0.7907, 0.6642], ["O", 0.6118, 0.1613, 0.6497], ["O", 0.121, 0.3359, 0.6155], ["O", 0.6163, 0.1864, 0.9308], ["O", 0.4833, 0.2442, 0.7666], ["O", 0.3073, 0.2861, 0.8197], ["O", 0.2719, 0.082, 0.8474], ["O", 0.8629, 0.2131, 0.6189], ["P", 0.0553, 0.0112, 0.9009], ["O", 0.3696, 0.3772, 0.7738], ["O", 0.019, 0.3181, 0.9259], ["P", 0.2038, 0.1214, 0.8222], ["O", 0.1017, 0.6088, 0.7672], ["O", 0.2963, 0.8113, 0.9251], ["O", 0.6546, 0.599, 0.6567], ["P", 0.1706, 0.1567, 0.9535], ["P", 0.5751, 0.678, 0.9428], ["O", 0.5079, 0.4531, 0.6954], ["P", 0.9163, 0.0067, 0.698], ["O", 0.3141, 0.5738, 0.7753], ["P", 0.6366, 0.0673, 0.9441], ["O", 0.5094, 0.9931, 0.9636], ["O", 0.2063, 0.304, 0.9625], ["P", 0.1613, 0.2165, 0.6282], ["O", 0.8417, 0.3976, 0.9225], ["P", 0.7816, 0.5538, 0.7555], ["O", 0.8321, 0.6868, 0.7689], ["O", 0.6732, 0.705, 0.7104], ["O", 0.3999, 0.8073, 0.7062], ["P", 0.1822, 0.6706, 0.8447], ["O", 0.6278, 0.8032, 0.9628], ["O", 0.6367, 0.4927, 0.7392], ["P", 0.731, 0.072, 0.722], ["P", 0.9819, 0.4194, 0.9356], ["P", 0.3944, 0.2733, 0.7922], ["O", 0.2874, 0.1295, 0.9635], ["P", 0.0066, 0.6233, 0.7136], ["O", 0.0441, 0.0747, 0.6172], ["P", 0.6867, 0.3525, 0.9317], ["O", 0.1466, 0.9433, 0.8899], ["O", 0.2843, 0.1082, 0.7946], ["O", 0.0538, 0.0517, 0.8212], ["O", 0.4099, 0.0414, 0.7146], ["O", 0.1764, 0.7973, 0.6166], ["P", 0.2978, 0.7808, 0.6269], ["P", 0.5763, 0.5653, 0.7199], ["P", 0.6158, 0.2848, 0.7855], ["O", 0.3126, 0.7057, 0.8612], ["O", 0.6882, 0.3861, 0.9628], ["P", 0.6134, 0.4544, 0.6719], ["O", 0.8632, 0.7491, 0.9641], ["O", 0.1769, 0.8244, 0.8467], ["O", 0.0024, 0.0618, 0.8793], ["O", 0.3825, 0.9795, 0.8776], ["O", 0.7064, 0.7026, 0.9248], ["Y", 0.673, 0.9942, 0.6442], ["O", 0.9473, 0.9009, 0.9214], ["O", 0.6848, 0.3565, 0.6149], ["O", 0.2825, 0.6508, 0.964], ["O", 0.4445, 0.1517, 0.6134], ["O", 0.7967, 0.9754, 0.7212], ["O", 0.0979, 0.7851, 0.723], ["O", 0.1643, 0.9392, 0.6767], ["O", 0.2945, 0.2653, 0.6119], ["O", 0.3188, 0.5713, 0.685], ["O", 0.04, 0.1417, 0.7058], ["Y", 0.4443, 0.825, 0.8958], ["O", 0.1622, 0.1332, 0.9215], ["P", 0.487, 0.9679, 0.7135], ["O", 0.8008, 0.651, 0.6146], ["O", 0.7475, 0.4232, 0.7739], ["P", 0.3213, 0.4678, 0.7567], ["O", 0.9623, 0.431, 0.9667], ["O", 0.7299, 0.4458, 0.6834], ["O", 0.7722, 0.1289, 0.9611], ["O", 0.652, 0.1817, 0.7939], ["O", 0.542, 0.339, 0.8084], ["P", 0.151, 0.554, 0.7895], ["P", 0.6681, 0.6459, 0.6252], ["O", 0.8492, 0.9938, 0.6707], ["O", 0.1724, 0.2441, 0.6583], ["O", 0.6297, 0.0327, 0.6947], ["P", 0.2049, 0.7049, 0.9458], ["O", 0.132, 0.7636, 0.9641], ["O", 0.9465, 0.8834, 0.705], ["O", 0.2779, 0.7493, 0.6596], ["O", 0.5155, 0.3299, 0.6525], ["O", 0.521, 0.544, 0.9602], ["O", 0.9637, 0.6792, 0.6864], ["O", 0.0972, 0.5776, 0.9279], ["O", 0.0001, 0.4783, 0.6137], ["P", 0.8613, 0.7408, 0.9324], ["O", 0.8294, 0.2206, 0.7254], ["P", 0.9888, 0.3516, 0.628], ["O", 0.0738, 0.541, 0.7077], ["O", 0.6292, 0.9787, 0.9202], ["O", 0.3009, 0.6548, 0.6143], ["O", 0.0852, 0.4127, 0.8007]]}, "structure_after_r2scan": {"lattice_angstrom": [[9.567, 5.524, 0.0], [-9.567, 5.524, 0.0], [0.0, 0.0, 48.58]], "sites_fractional": [["Ga", 0.9973, 0.4968, 0.575], ["Ga", 0.1682, 0.8309, 0.5777], ["Ga", 0.0073, 0.009, 0.5784], ["Ga", 0.1616, 0.3305, 0.5742], ["Ga", 0.3277, 0.6622, 0.5755], ["Ga", 0.3422, 0.1732, 0.5819], ["Ga", 0.5014, 0.5039, 0.5755], ["Ga", 0.6653, 0.8446, 0.5795], ["Ga", 0.5059, 0.998, 0.5814], ["Ga", 0.6687, 0.3383, 0.5767], ["Ga", 0.8312, 0.6695, 0.5766], ["Ga", 0.8184, 0.154, 0.5794], ["N", 0.1622, 0.6639, 0.5632], ["N", 0.3346, 0.0002, 0.5667], ["N", 0.1724, 0.1684, 0.564], ["N", 0.3302, 0.4971, 0.5644], ["N", 0.492, 0.8268, 0.5639], ["N", 0.5007, 0.3368, 0.5647], ["N", 0.6671, 0.6751, 0.564], ["N", 0.8409, 0.0004, 0.5645], ["N", 0.6637, 0.1713, 0.5643], ["N", 0.8345, 0.505, 0.564], ["N", 0.003, 0.8371, 0.5667], ["N", 0.9928, 0.3268, 0.5636], ["Ga", 0.1664, 0.6669, 0.5235], ["Ga", 0.335, 0.0011, 0.5258], ["Ga", 0.1678, 0.1659, 0.5242], ["Ga", 0.3332, 0.5001, 0.5236], ["Ga", 0.4999, 0.8337, 0.5244], ["Ga", 0.4992, 0.3324, 0.5244], ["Ga", 0.667, 0.6692, 0.5242], ["Ga", 0.8344, 0.0002, 0.5246], ["Ga", 0.6661, 0.1665, 0.5246], ["Ga", 0.8329, 0.5003, 0.5238], ["Ga", 0.0009, 0.8347, 0.5248], ["Ga", 0.9977, 0.3313, 0.5238], ["N", 0.0, 0.5, 0.5109], ["N", 0.1667, 0.8333, 0.5109], ["N", 0.0, 0.0, 0.5109], ["N", 0.1667, 0.3333, 0.5109], ["N", 0.3333, 0.6667, 0.5109], ["N", 0.3333, 0.1667, 0.5109], ["N", 0.5, 0.5, 0.5109], ["N", 0.6667, 0.8333, 0.5109], ["N", 0.5, 0.0, 0.5109], ["N", 0.6667, 0.3333, 0.5109], ["N", 0.8333, 0.6667, 0.5109], ["N", 0.8333, 0.1667, 0.5109], ["Ga", 0.0, 0.5, 0.4706], ["Ga", 0.1667, 0.8333, 0.4706], ["Ga", 0.0, 0.0, 0.4706], ["Ga", 0.1667, 0.3333, 0.4706], ["Ga", 0.3333, 0.6667, 0.4706], ["Ga", 0.3333, 0.1667, 0.4706], ["Ga", 0.5, 0.5, 0.4706], ["Ga", 0.6667, 0.8333, 0.4706], ["Ga", 0.5, 0.0, 0.4706], ["Ga", 0.6667, 0.3333, 0.4706], ["Ga", 0.8333, 0.6667, 0.4706], ["Ga", 0.8333, 0.1667, 0.4706], ["N", 0.1667, 0.6667, 0.4575], ["N", 0.3333, 1.0, 0.4575], ["N", 0.1667, 0.1667, 0.4575], ["N", 0.3333, 0.5, 0.4575], ["N", 0.5, 0.8333, 0.4575], ["N", 0.5, 0.3333, 0.4575], ["N", 0.6667, 0.6667, 0.4575], ["N", 0.8333, 1.0, 0.4575], ["N", 0.6667, 0.1667, 0.4575], ["N", 0.8333, 0.5, 0.4575], ["N", 0.0, 0.8333, 0.4575], ["N", 1.0, 0.3333, 0.4575], ["Ga", 0.1667, 0.6667, 0.4172], ["Ga", 0.3333, 1.0, 0.4172], ["Ga", 0.1667, 0.1667, 0.4172], ["Ga", 0.3333, 0.5, 0.4172], ["Ga", 0.5, 0.8333, 0.4172], ["Ga", 0.5, 0.3333, 0.4172], ["Ga", 0.6667, 0.6667, 0.4172], ["Ga", 0.8333, 1.0, 0.4172], ["Ga", 0.6667, 0.1667, 0.4172], ["Ga", 0.8333, 0.5, 0.4172], ["Ga", 0.0, 0.8333, 0.4172], ["Ga", 1.0, 0.3333, 0.4172], ["N", 0.0, 0.5, 0.404], ["N", 0.1667, 0.8333, 0.404], ["N", 0.0, 0.0, 0.404], ["N", 0.1667, 0.3333, 0.404], ["N", 0.3333, 0.6667, 0.404], ["N", 0.3333, 0.1667, 0.404], ["N", 0.5, 0.5, 0.404], ["N", 0.6667, 0.8333, 0.404], ["N", 0.5, 0.0, 0.404], ["N", 0.6667, 0.3333, 0.404], ["N", 0.8333, 0.6667, 0.404], ["N", 0.8333, 0.1667, 0.404], ["Ga", 0.0, 0.5, 0.3637], ["Ga", 0.1667, 0.8333, 0.3637], ["Ga", 0.0, 0.0, 0.3637], ["Ga", 0.1667, 0.3333, 0.3637], ["Ga", 0.3333, 0.6667, 0.3637], ["Ga", 0.3333, 0.1667, 0.3637], ["Ga", 0.5, 0.5, 0.3637], ["Ga", 0.6667, 0.8333, 0.3637], ["Ga", 0.5, 0.0, 0.3637], ["Ga", 0.6667, 0.3333, 0.3637], ["Ga", 0.8333, 0.6667, 0.3637], ["Ga", 0.8333, 0.1667, 0.3637], ["N", 0.1667, 0.6667, 0.3505], ["N", 0.3333, 1.0, 0.3505], ["N", 0.1667, 0.1667, 0.3505], ["N", 0.3333, 0.5, 0.3505], ["N", 0.5, 0.8333, 0.3505], ["N", 0.5, 0.3333, 0.3505], ["N", 0.6667, 0.6667, 0.3505], ["N", 0.8333, 1.0, 0.3505], ["N", 0.6667, 0.1667, 0.3505], ["N", 0.8333, 0.5, 0.3505], ["N", 0.0, 0.8333, 0.3505], ["N", 1.0, 0.3333, 0.3505], ["H", 0.3333, 1.0, 0.3295], ["H", 0.1667, 0.1667, 0.3295], ["H", 0.3333, 0.5, 0.3295], ["H", 0.5, 0.8333, 0.3295], ["H", 0.6667, 0.6667, 0.3295], ["H", 0.6667, 0.1667, 0.3295], ["H", 0.8333, 0.5, 0.3295], ["H", 0.0, 0.8333, 0.3295], ["H", 1.0, 0.3333, 0.3295], ["Ga", 0.0001, 0.4949, 0.0016], ["Ga", 0.1657, 0.8274, 0.0001], ["Ga", 0.0014, 0.0011, 0.0019], ["Ga", 0.1695, 0.3296, 0.9996], ["Ga", 0.3298, 0.6661, 0.0005], ["Ga", 0.332, 0.1632, 0.0009], ["Ga", 0.5028, 0.5045, 0.9977], ["Ga", 0.6639, 0.8287, 0.9999], ["Ga", 0.5029, 1.0, 0.0011], ["Ga", 0.6712, 0.3398, 0.9994], ["Ga", 0.8386, 0.6723, 0.9991], ["Ga", 0.8295, 0.1643, 0.9985], ["N", 0.1638, 0.6622, 0.0145], ["N", 0.3335, 0.9962, 0.0126], ["N", 0.1692, 0.1666, 0.0151], ["N", 0.3345, 0.5001, 0.0119], ["N", 0.4988, 0.8309, 0.0135], ["N", 0.4999, 0.3352, 0.0113], ["N", 0.6694, 0.6654, 0.0129], ["N", 0.8301, 0.9976, 0.0123], ["N", 0.6679, 0.1717, 0.0131], ["N", 0.8371, 0.5053, 0.0131], ["N", 0.0046, 0.8356, 0.0134], ["N", 0.0001, 0.3249, 0.013], ["Ga", 0.1663, 0.6661, 0.054], ["Ga", 0.333, 0.9992, 0.0532], ["Ga", 0.1671, 0.1672, 0.0542], ["Ga", 0.3336, 0.4998, 0.0527], ["Ga", 0.4998, 0.8327, 0.0535], ["Ga", 0.5001, 0.3343, 0.0526], ["Ga", 0.6671, 0.6662, 0.053], ["Ga", 0.8325, 0.9999, 0.053], ["Ga", 0.6674, 0.168, 0.0533], ["Ga", 0.8339, 0.5014, 0.0532], ["Ga", 0.0006, 0.8333, 0.0535], ["Ga", 0.0001, 0.3313, 0.0532], ["N", 0.0, 0.5, 0.0666], ["N", 0.1667, 0.8333, 0.0666], ["N", 0.0, 0.0, 0.0666], ["N", 0.1667, 0.3333, 0.0666], ["N", 0.3333, 0.6667, 0.0666], ["N", 0.3333, 0.1667, 0.0666], ["N", 0.5, 0.5, 0.0666], ["N", 0.6667, 0.8333, 0.0666], ["N", 0.5, 0.0, 0.0666], ["N", 0.6667, 0.3333, 0.0666], ["N", 0.8333, 0.6667, 0.0666], ["N", 0.8333, 0.1667, 0.0666], ["Ga", 0.0, 0.5, 0.1069], ["Ga", 0.1667, 0.8333, 0.1069], ["Ga", 0.0, 0.0, 0.1069], ["Ga", 0.1667, 0.3333, 0.1069], ["Ga", 0.3333, 0.6667, 0.1069], ["Ga", 0.3333, 0.1667, 0.1069], ["Ga", 0.5, 0.5, 0.1069], ["Ga", 0.6667, 0.8333, 0.1069], ["Ga", 0.5, 0.0, 0.1069], ["Ga", 0.6667, 0.3333, 0.1069], ["Ga", 0.8333, 0.6667, 0.1069], ["Ga", 0.8333, 0.1667, 0.1069], ["N", 0.1667, 0.6667, 0.1201], ["N", 0.3333, 1.0, 0.1201], ["N", 0.1667, 0.1667, 0.1201], ["N", 0.3333, 0.5, 0.1201], ["N", 0.5, 0.8333, 0.1201], ["N", 0.5, 0.3333, 0.1201], ["N", 0.6667, 0.6667, 0.1201], ["N", 0.8333, 1.0, 0.1201], ["N", 0.6667, 0.1667, 0.1201], ["N", 0.8333, 0.5, 0.1201], ["N", 0.0, 0.8333, 0.1201], ["N", 1.0, 0.3333, 0.1201], ["Ga", 0.1667, 0.6667, 0.1604], ["Ga", 0.3333, 1.0, 0.1604], ["Ga", 0.1667, 0.1667, 0.1604], ["Ga", 0.3333, 0.5, 0.1604], ["Ga", 0.5, 0.8333, 0.1604], ["Ga", 0.5, 0.3333, 0.1604], ["Ga", 0.6667, 0.6667, 0.1604], ["Ga", 0.8333, 1.0, 0.1604], ["Ga", 0.6667, 0.1667, 0.1604], ["Ga", 0.8333, 0.5, 0.1604], ["Ga", 0.0, 0.8333, 0.1604], ["Ga", 1.0, 0.3333, 0.1604], ["N", 0.0, 0.5, 0.1736], ["N", 0.1667, 0.8333, 0.1736], ["N", 0.0, 0.0, 0.1736], ["N", 0.1667, 0.3333, 0.1736], ["N", 0.3333, 0.6667, 0.1736], ["N", 0.3333, 0.1667, 0.1736], ["N", 0.5, 0.5, 0.1736], ["N", 0.6667, 0.8333, 0.1736], ["N", 0.5, 0.0, 0.1736], ["N", 0.6667, 0.3333, 0.1736], ["N", 0.8333, 0.6667, 0.1736], ["N", 0.8333, 0.1667, 0.1736], ["Ga", 0.0, 0.5, 0.2138], ["Ga", 0.1667, 0.8333, 0.2138], ["Ga", 0.0, 0.0, 0.2138], ["Ga", 0.1667, 0.3333, 0.2138], ["Ga", 0.3333, 0.6667, 0.2138], ["Ga", 0.3333, 0.1667, 0.2138], ["Ga", 0.5, 0.5, 0.2138], ["Ga", 0.6667, 0.8333, 0.2138], ["Ga", 0.5, 0.0, 0.2138], ["Ga", 0.6667, 0.3333, 0.2138], ["Ga", 0.8333, 0.6667, 0.2138], ["Ga", 0.8333, 0.1667, 0.2138], ["N", 0.1667, 0.6667, 0.227], ["N", 0.3333, 1.0, 0.227], ["N", 0.1667, 0.1667, 0.227], ["N", 0.3333, 0.5, 0.227], ["N", 0.5, 0.8333, 0.227], ["N", 0.5, 0.3333, 0.227], ["N", 0.6667, 0.6667, 0.227], ["N", 0.8333, 1.0, 0.227], ["N", 0.6667, 0.1667, 0.227], ["N", 0.8333, 0.5, 0.227], ["N", 0.0, 0.8333, 0.227], ["N", 1.0, 0.3333, 0.227], ["H", 0.3333, 1.0, 0.248], ["H", 0.1667, 0.1667, 0.248], ["H", 0.3333, 0.5, 0.248], ["H", 0.5, 0.8333, 0.248], ["H", 0.6667, 0.6667, 0.248], ["H", 0.6667, 0.1667, 0.248], ["H", 0.8333, 0.5, 0.248], ["H", 0.0, 0.8333, 0.248], ["H", 1.0, 0.3333, 0.248], ["P", 0.0369, 0.8458, 0.6977], ["O", 0.5406, 0.9422, 0.7448], ["O", 0.8903, 0.5522, 0.7386], ["O", 0.9981, 0.3636, 0.658], ["O", 0.1957, 0.3796, 0.7376], ["O", 0.4488, 0.5437, 0.7382], ["P", 0.5742, 0.2415, 0.6322], ["P", 0.2539, 0.9534, 0.8662], ["P", 0.3678, 0.7137, 0.6784], ["O", 0.0752, 0.5578, 0.8517], ["O", 0.9135, 0.6604, 0.917], ["O", 0.4806, 0.6795, 0.9211], ["O", 0.6642, 0.995, 0.6007], ["O", 0.6722, 0.7817, 0.623], ["O", 0.4333, 0.9088, 0.6236], ["O", 0.0298, 0.045, 0.9649], ["Y", 0.1127, 0.3636, 0.6946], ["O", 0.2436, 0.6916, 0.8113], ["O", 0.5292, 0.5244, 0.6134], ["O", 0.6216, 0.4056, 0.914], ["O", 0.5106, 0.7907, 0.6667], ["O", 0.6192, 0.1603, 0.6498], ["O", 0.1216, 0.3294, 0.6159], ["O", 0.6208, 0.1921, 0.9319], ["O", 0.5114, 0.2501, 0.7713], ["O", 0.2816, 0.264, 0.8162], ["O", 0.2703, 0.0791, 0.8476], ["O", 0.8633, 0.2125, 0.6182], ["P", 0.0588, 0.0093, 0.9005], ["O", 0.3515, 0.3357, 0.7686], ["O", 0.0308, 0.3312, 0.9237], ["P", 0.2015, 0.0985, 0.8201], ["O", 0.2025, 0.6836, 0.7603], ["O", 0.3085, 0.816, 0.9236], ["O", 0.6534, 0.5895, 0.6571], ["P", 0.1708, 0.1564, 0.9533], ["P", 0.5778, 0.6799, 0.9426], ["O", 0.5063, 0.4417, 0.6959], ["P", 0.8869, 0.003, 0.7023], ["O", 0.3123, 0.5395, 0.7799], ["P", 0.6432, 0.0728, 0.9443], ["O", 0.5162, 0.9944, 0.9636], ["O", 0.1999, 0.3018, 0.9621], ["P", 0.1506, 0.2021, 0.6294], ["O", 0.8474, 0.4019, 0.9225], ["P", 0.7827, 0.5753, 0.7569], ["O", 0.8276, 0.718, 0.7643], ["O", 0.659, 0.6971, 0.7094], ["O", 0.3657, 0.7857, 0.707], ["P", 0.2054, 0.6789, 0.8437], ["O", 0.634, 0.8059, 0.9624], ["O", 0.6429, 0.4947, 0.7391], ["P", 0.6862, 0.0453, 0.7292], ["P", 0.9914, 0.4283, 0.9348], ["P", 0.394, 0.2646, 0.7922], ["O", 0.2919, 0.1359, 0.9632], ["P", 0.0012, 0.6303, 0.7157], ["O", 0.0306, 0.065, 0.6172], ["P", 0.6936, 0.3585, 0.9322], ["O", 0.1517, 0.9411, 0.8904], ["O", 0.3037, 0.0967, 0.7955], ["O", 0.0531, 0.0085, 0.8169], ["O", 0.3635, 0.0078, 0.7218], ["O", 0.1744, 0.7952, 0.616], ["P", 0.2935, 0.7769, 0.627], ["P", 0.5711, 0.5574, 0.7198], ["P", 0.635, 0.3216, 0.7931], ["O", 0.3423, 0.7236, 0.8583], ["O", 0.6984, 0.395, 0.9631], ["P", 0.6145, 0.4462, 0.6725], ["O", 0.8673, 0.7459, 0.9635], ["O", 0.1842, 0.8227, 0.8475], ["O", 0.0096, 0.0582, 0.878], ["O", 0.3911, 0.9862, 0.8774], ["O", 0.7078, 0.701, 0.9246], ["Y", 0.6627, 0.9832, 0.6446], ["O", 0.9476, 0.9006, 0.9207], ["O", 0.6923, 0.358, 0.6152], ["O", 0.2903, 0.6579, 0.9634], ["O", 0.4571, 0.1515, 0.6122], ["O", 0.7627, 0.9591, 0.7249], ["O", 0.0945, 0.7935, 0.7237], ["O", 0.1329, 0.9374, 0.677], ["O", 0.2863, 0.2419, 0.6147], ["O", 0.3069, 0.5618, 0.6838], ["O", 0.0003, 0.146, 0.7094], ["Y", 0.4614, 0.8343, 0.8949], ["O", 0.1627, 0.1324, 0.9212], ["P", 0.4452, 0.9398, 0.7187], ["O", 0.799, 0.6518, 0.6147], ["O", 0.7516, 0.4689, 0.7808], ["P", 0.3138, 0.4484, 0.7571], ["O", 0.9753, 0.4365, 0.9661], ["O", 0.7298, 0.4368, 0.6844], ["O", 0.7794, 0.1354, 0.9611], ["O", 0.6916, 0.2454, 0.8067], ["O", 0.5303, 0.3595, 0.8109], ["P", 0.1744, 0.5931, 0.7846], ["P", 0.6643, 0.64, 0.626], ["O", 0.8233, 0.982, 0.6744], ["O", 0.1524, 0.2271, 0.6595], ["O", 0.5923, 0.0217, 0.7013], ["P", 0.2156, 0.7137, 0.9449], ["O", 0.1467, 0.7777, 0.9629], ["O", 0.935, 0.8931, 0.7103], ["O", 0.2645, 0.7402, 0.6592], ["O", 0.5183, 0.3228, 0.6526], ["O", 0.5198, 0.5456, 0.96], ["O", 0.9371, 0.6808, 0.6909], ["O", 0.1032, 0.5877, 0.9274], ["O", 0.0065, 0.4779, 0.6131], ["P", 0.8633, 0.74, 0.9318], ["O", 0.7727, 0.189, 0.7378], ["P", 0.9897, 0.3492, 0.6275], ["O", 0.061, 0.5448, 0.7068], ["O", 0.6391, 0.9879, 0.92], ["O", 0.3008, 0.6538, 0.614], ["O", 0.0489, 0.4604, 0.7904]]}, "definitions": "The barrier for holes is the channel's valence edge less the insulator's, and that for electrons is the insulator's conduction edge less the channel's. By our own rule, the glass's valence edge passes over one filled level for every 20 anions, which in oxides usually puts it 0.2 to 0.7 eV under the highest, and with nitrogen can put it further. Its conduction edge passes over up to as many empty levels that are spread over fewer than ten atoms.", "run_times": ["r²SCAN and HSE06 on the channel's crystal (4 atoms): 11 s on 16 vCPUs (Intel Xeon).", "melt, quench and vibrations of the glass with PET-MAD, 6 runs (109 atoms): 833 to 933 s each on 4 vCPUs (Intel Xeon).", "r²SCAN relaxation of the glass in the DFT code, 6 runs (109 atoms): 561 to 1,799 s each on 16 vCPUs (AMD EPYC, Intel Xeon).", "levels of the glass in the DFT code, once with HSE06 and twice with dielectric-dependent PBE0, 6 runs (109 atoms): 258 to 382 s each on 16 vCPUs (AMD EPYC, Intel Xeon).", "melt and quench of the insulator on the channel with PET-MAD, 10 runs (286 atoms): 1,004 to 1,960 s each on 16 vCPUs (AMD EPYC, Intel Xeon).", "r²SCAN relaxation of the stack in the DFT code, 10 runs (376 atoms): 551 to 1,233 s each on 16 vCPUs (AMD EPYC, Intel Xeon)."]}